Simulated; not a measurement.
{"formula": "Pu2SiO5", "space_group": "C2/c", "property": "altermagnetism and spin splitting", "method": {"name": "r²SCAN+U (U = 1 eV on Pu)", "program": "dft", "known_error": "Its classing of a given order agreed with a second analysis for all 137 antiferromagnets in our tests, so it is as sure as the calculated order and structure."}, "notes": ["These values belong to the calculated collinear order, which may well not be the real one, and another order would have others.", "The values leave out spin–orbit coupling.", "The remaining notes are on the crystal's structure and ground state.", "The moments on plutonium are the spins alone, without the orbital moment, which opposes the spin and is usually as large or larger. The real moments on plutonium, and their order, may be quite different, or they may vanish. With five 5f electrons plutonium's real moment is about 1 μB at most, and with six it is zero, so a larger spin here doesn't mean a larger real moment.", "With spin–orbit coupling a gap in r²SCAN+U is usually too narrow, so it needn't be nearer the real one than the gap without.", "r²SCAN+U can choose the wrong magnetic order, or give one to a crystal that really has none."], "caution": "The crystal's structure or ground state is in some doubt; see the notes after the results.", "values": {"is_altermagnet": false, "largest_spin_moment_within_a_sphere_μB": 4.39, "best_other_order_less_best_altermagnet_meV_per_magnetic_atom": -1.3}, "structure": {"cell": {"a": 14.708, "b": 7.058, "c": 10.894, "beta": 121.87}, "sites": [["Pu", "8f", 0.0372, 0.2486, 0.4729], ["Pu", "8f", 0.1496, 0.0988, 0.8423], ["Si", "8f", 0.1803, 0.4171, 0.3047], ["O", "8f", 0.0123, 0.082, 0.8888], ["O", "8f", 0.0989, 0.4863, 0.1379], ["O", "8f", 0.1223, 0.2309, 0.3245], ["O", "8f", 0.1936, 0.4199, 0.9193], ["O", "8f", 0.2029, 0.1365, 0.6673]], "relaxed_in": "r²SCAN+U (U = 1 eV on Pu)", "starting_structure": "a guess, made by putting other elements into another crystal's structure, and relaxing or resizing it with learned potentials"}, "ground_state": {"method": "r²SCAN+U", "program": "dft", "energy_above_hull_meV_per_atom": 0, "magnetic_order": "antiferromagnetic"}, "notes_on_the_results": {"notes": ["In the calculated order, spins are opposed in all of the Pu1–Pu2 pairs at 3.61 Å and in all at 3.64 Å. An element's sites are numbered as they come in the structure. The real crystal's pattern can be another.", "It isn't an altermagnet, since an inversion takes one spin's atoms to the other's, which makes the two spins' bands the same at every k-point. Of the orders that were searched, the best altermagnet lies 1.3 meV per Pu higher. That compares the best order of each sort on the structure and k-points of the search's rougher runs, and so leaves out what each gains by relaxing.", "The remaining notes are on the crystal's structure and ground state.", "The ground state's band edges weren't searched for again with spin–orbit coupling, so its gap with that may be too wide."]}}